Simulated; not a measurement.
{"material": "amorphous SiO₂/largely crystalline HfO₂ with an oxide layer of 50% Ca and 50% Mg", "family": "dipole layers between amorphous silica and largely crystalline hafnia", "design": {"dopant": "Mg", "codopant": "Ca", "share": 50}, "added_cations_1e14_per_cm2": {"Ca": 3.63, "Mg": 3.63}, "method": "Learned potentials made this structure. NEP89 quenched the two films, and PET-MAD relaxed them, and then, with every mass set to 25 u, melted the middle of the stack at 5000 K, held it at 3200 K for 4.5 ps, cooled it to 1400 K in 9 ps and then to 100 K, and relaxed it. r²SCAN at 500 eV (PAW, Γ point, dipole correction) then relaxed it for up to 12 steps, towards 0.12 eV/Å. Atoms tagged 0 stayed where the potentials put them, and those tagged 2 moved as one body. The undoped stacks' and crystalline oxides' values were calculated beforehand in the DFT code, with the same PAW files. A threshold shift is the vacuum step of a blank, which is the same stack with a layer of HfO₂, less this stack's.", "check_against_measurements": "This method missed its check: for six elements, differences between mean shifts were 0.32 V off, where 0.25 was allowed and predicting no change gives 0.44. That supports a large change's direction, and not its size. The other quantities are unchecked. No measured shift was compared for Ca.", "limits": "There is no silicon channel, gate metal or fixed charge, and the layer was put at the interface by hand. The potentials have no explicit long-range electrostatics. PET-MAD's energies favour large dipoles more than r²SCAN's do, so it probably exaggerates differences between layers. The slab's free faces can set its gap. The melt's height is fixed by an assumed volume for each oxide, which the added thickness mostly repeats.", "note": "This is one small glass. Its step scatters from glass to glass by 0.6 to 1.2 V, depending on the layer, so only the mean of many is a prediction. A state's shares are as the DFT code divides it among the atoms, and another division would give other shares.", "zero_of_the_shifts": "The blank only adds HfO₂ to HfO₂, which should shift nothing, yet its vacuum step lies 0.26 ± 0.05 V from that of the stack with no layer, for an unknown cause. So the zero of these shifts is unsure by about that much, and those from the blank were mostly more negative than the measured ones.", "threshold_shift_of_all_cells_V": {"mean": -0.598, "standard_error": 0.076, "cells": 128, "mean_from_the_stack_with_no_layer": -0.333}, "r2SCAN": {"vacuum_step_hafnia_less_silica_eV": -0.398, "slab_gap_eV": 4.557, "highest_filled_state_shares": {"O": 0.95, "Si": 0.0, "Hf": 0.02, "Mg": 0.01, "Ca": 0.01}, "lowest_empty_state_shares": {"O": 0.4, "Si": 0.0, "Hf": 0.59, "Mg": 0.0, "Ca": 0.0}, "threshold_shift_V": -0.998, "largest_force_left_eV_per_angstrom": 0.102, "dopants": {"Ca": {"effective_coordination_number": 4.61, "oxygen_bond_angstrom": 2.299, "share_of_its_oxygens_on_Si": 0.12, "share_of_its_oxygens_on_Hf": 0.88}, "Mg": {"effective_coordination_number": 4.39, "oxygen_bond_angstrom": 2.044, "share_of_its_oxygens_on_Si": 0.56, "share_of_its_oxygens_on_Hf": 0.72}}, "Si_O_Si_bridges": 43, "oxygens_on_one_Si": 10, "O_O_bonds": 0}, "structure_from_the_learned_potentials": {"cell_angstrom": [10.5, 10.5, 28.0], "elements": "O O Si O Si O O O O O Si Si O O O O O O O Si O O Si O O O O O Si O O O O Si O Si O Si O O Si O O O Si O O O Si O Si Si Si Si Si O O O O O O O O O Si Si Si Si O Si O Si O O O Hf O O O O O O O Hf Hf O O O O O Hf Hf O O O O O O Hf Hf O O Hf O Hf O O Hf Hf O Hf Hf O O Hf O Hf O O Hf O O O O O O Hf O Hf O O Hf O O O Hf O Hf Hf O O Hf Hf O Mg O O O Mg O O Ca O Mg Ca Ca Mg Ca O O", "tags": "1110110010000111110001001100101010111010100110110100000000110000011111112122121211122221112122111121111112211221122212222121222211221112112221121111111111111111", "positions_angstrom": [[2.134, 4.58, 12.201], [10.324, 3.989, 9.257], [2.121, 0.659, 9.321], [2.556, 7.418, 8.534], [0.551, 4.623, 12.612], [9.169, 1.878, 10.368], [2.048, 0.667, 7.706], [3.734, 3.728, 5.773], [1.61, 9.609, 9.705], [0.396, 8.59, 7.489], [4.088, 7.032, 8.183], [5.14, 9.681, 6.654], [4.251, 5.845, 7.096], [2.601, 0.382, 12.588], [4.086, 9.169, 11.458], [7.987, 4.57, 14.072], [0.307, 7.43, 9.915], [3.083, 6.807, 11.474], [7.866, 5.01, 7.384], [4.957, 4.532, 6.457], [5.914, 10.472, 7.856], [8.343, 10.436, 8.901], [1.022, 4.642, 8.347], [4.654, 8.32, 7.393], [6.63, 1.466, 10.216], [6.596, 8.948, 10.14], [7.579, 8.41, 7.685], [7.849, 2.363, 8.123], [10.474, 2.787, 10.355], [9.134, 9.117, 5.612], [0.014, 3.278, 11.881], [1.551, 3.405, 7.435], [6.861, 4.466, 9.709], [1.189, 8.236, 8.837], [7.712, 10.385, 12.0], [10.213, 7.427, 11.471], [6.105, 6.117, 11.732], [7.139, 3.821, 8.203], [4.316, 4.513, 10.712], [9.204, 5.132, 5.241], [2.89, 5.27, 10.94], [6.347, 9.361, 5.579], [3.873, 10.435, 5.981], [2.091, 5.086, 9.506], [7.402, 8.839, 11.581], [7.524, 7.031, 5.498], [7.402, 2.431, 12.56], [1.189, 1.814, 9.923], [2.306, 0.413, 6.123], [3.545, 0.818, 10.091], [7.704, 5.474, 5.835], [7.001, 9.549, 8.679], [0.225, 5.644, 5.628], [2.143, 3.384, 5.893], [7.676, 8.526, 6.059], [5.615, 3.677, 7.674], [6.231, 4.824, 5.429], [2.024, 1.841, 5.39], [5.068, 6.578, 9.381], [10.262, 5.877, 11.958], [0.423, 7.21, 5.172], [0.58, 5.734, 7.222], [1.295, 9.807, 5.457], [1.266, 4.502, 5.064], [0.193, 8.676, 5.897], [5.67, 5.383, 10.369], [7.156, 3.187, 13.972], [8.026, 1.418, 9.386], [0.53, 8.386, 12.424], [6.779, 1.186, 11.794], [5.215, 0.955, 12.316], [3.871, 0.262, 11.612], [9.157, 6.846, 21.101], [0.381, 4.547, 14.196], [7.407, 9.598, 22.875], [5.66, 8.31, 22.495], [3.926, 0.217, 19.242], [2.162, 4.326, 20.912], [6.593, 8.277, 12.884], [3.911, 1.916, 22.934], [7.388, 7.369, 15.368], [6.035, 2.473, 17.634], [6.703, 0.206, 15.058], [9.164, 3.067, 22.5], [0.409, 0.482, 21.401], [5.665, 4.318, 20.915], [0.413, 1.916, 22.928], [9.103, 10.431, 17.12], [0.341, 0.266, 19.282], [8.917, 2.498, 17.414], [9.158, 8.31, 22.494], [9.082, 9.352, 18.856], [3.905, 9.6, 22.869], [7.409, 7.158, 22.922], [4.942, 6.249, 14.168], [0.408, 2.101, 15.63], [3.953, 5.515, 19.28], [7.534, 8.12, 18.554], [7.409, 5.727, 21.395], [7.422, 1.162, 16.822], [7.369, 0.184, 19.22], [4.393, 8.921, 14.212], [5.748, 9.234, 18.827], [2.49, 5.335, 17.03], [2.109, 9.345, 18.707], [3.906, 7.16, 22.921], [3.909, 4.355, 22.867], [2.128, 4.356, 18.803], [0.174, 1.39, 17.52], [0.405, 9.601, 22.866], [3.908, 5.729, 21.395], [6.032, 8.821, 15.303], [7.234, 5.282, 19.069], [7.413, 1.914, 22.936], [3.91, 0.482, 21.407], [0.411, 4.357, 22.863], [3.87, 6.833, 17.642], [5.663, 9.568, 20.917], [2.16, 6.848, 21.097], [5.664, 3.064, 22.502], [2.162, 1.596, 21.113], [2.092, 0.387, 17.283], [5.659, 6.842, 21.105], [0.277, 8.341, 18.584], [2.157, 9.572, 20.911], [9.162, 4.321, 20.912], [2.162, 3.068, 22.497], [5.662, 1.593, 21.12], [4.078, 1.364, 17.544], [9.344, 5.224, 16.688], [9.16, 1.597, 21.116], [7.411, 0.479, 21.408], [0.584, 5.594, 19.234], [7.97, 2.385, 15.153], [5.607, 10.448, 17.208], [2.158, 8.312, 22.491], [3.919, 8.206, 19.14], [5.579, 4.187, 18.701], [0.408, 5.731, 21.39], [7.414, 4.354, 22.87], [9.153, 9.572, 20.915], [9.552, 3.715, 15.472], [4.664, 7.497, 12.678], [0.41, 7.161, 22.917], [7.017, 6.257, 13.75], [3.726, 3.036, 18.551], [5.362, 5.311, 17.058], [5.455, 7.942, 17.081], [7.15, 6.552, 17.223], [0.798, 2.979, 18.463], [2.398, 8.078, 17.098], [0.561, 6.692, 17.101], [3.727, 1.703, 15.585], [5.123, 1.219, 14.347], [1.942, 0.639, 14.77], [4.108, 4.458, 15.241], [2.129, 8.89, 11.636], [9.266, 4.259, 18.734], [5.599, 3.145, 14.267], [8.663, 7.883, 11.358]]}, "structure_after_r2SCAN": {"cell_angstrom": [10.5, 10.5, 28.0], "elements": "O O Si O Si O O O O O Si Si O O O O O O O Si O O Si O O O O O Si O O O O Si O Si O Si O O Si O O O Si O O O Si O Si Si Si Si Si O O O O O O O O O Si Si Si Si O Si O Si O O O Hf O O O O O O O Hf Hf O O O O O Hf Hf O O O O O O Hf Hf O O Hf O Hf O O Hf Hf O Hf Hf O O Hf O Hf O O Hf O O O O O O Hf O Hf O O Hf O O O Hf O Hf Hf O O Hf Hf O Mg O O O Mg O O Ca O Mg Ca Ca Mg Ca O O", "tags": "1110110010000111110001001100101010111010100110110100000000110000011111112122121211122221112122111121111112211221122212222121222211221112112221121111111111111111", "positions_angstrom": [[2.137, 4.557, 12.228], [10.308, 3.984, 9.234], [2.107, 0.666, 9.306], [2.556, 7.418, 8.534], [0.535, 4.615, 12.598], [9.174, 1.856, 10.348], [2.048, 0.667, 7.706], [3.734, 3.728, 5.773], [1.588, 9.622, 9.688], [0.396, 8.59, 7.489], [4.088, 7.032, 8.183], [5.14, 9.681, 6.654], [4.251, 5.845, 7.096], [2.568, 0.342, 12.431], [4.052, 9.13, 11.301], [7.864, 4.557, 13.897], [0.286, 7.457, 9.913], [2.996, 6.799, 11.418], [7.866, 5.01, 7.384], [4.957, 4.532, 6.457], [5.914, 10.472, 7.856], [8.361, 10.421, 8.866], [1.022, 4.642, 8.347], [4.654, 8.32, 7.393], [6.621, 1.389, 10.146], [6.606, 8.927, 10.123], [7.579, 8.41, 7.685], [7.849, 2.363, 8.123], [10.463, 2.783, 10.332], [9.134, 9.117, 5.612], [0.008, 3.276, 11.854], [1.551, 3.405, 7.435], [6.856, 4.453, 9.705], [1.189, 8.236, 8.837], [7.721, 10.373, 11.967], [10.199, 7.427, 11.472], [6.116, 6.128, 11.689], [7.139, 3.821, 8.203], [4.305, 4.518, 10.716], [9.204, 5.132, 5.241], [2.866, 5.248, 10.941], [6.347, 9.361, 5.579], [3.873, 10.435, 5.981], [2.078, 5.068, 9.508], [7.381, 8.826, 11.576], [7.524, 7.031, 5.498], [7.322, 2.446, 12.416], [1.199, 1.829, 9.92], [2.306, 0.413, 6.123], [3.567, 0.834, 9.987], [7.704, 5.474, 5.835], [7.001, 9.549, 8.679], [0.225, 5.644, 5.628], [2.143, 3.384, 5.893], [7.676, 8.526, 6.059], [5.615, 3.677, 7.674], [6.231, 4.824, 5.429], [2.024, 1.841, 5.39], [5.066, 6.568, 9.372], [10.29, 5.87, 11.907], [0.423, 7.21, 5.172], [0.58, 5.734, 7.222], [1.295, 9.807, 5.457], [1.266, 4.502, 5.064], [0.193, 8.676, 5.897], [5.666, 5.373, 10.354], [6.975, 3.211, 13.799], [8.037, 1.396, 9.363], [0.512, 8.38, 12.436], [6.75, 1.139, 11.73], [5.184, 0.888, 12.206], [3.859, 0.216, 11.48], [8.883, 6.704, 20.85], [0.299, 4.543, 14.169], [7.133, 9.457, 22.624], [5.386, 8.168, 22.244], [3.682, 0.083, 18.978], [1.887, 4.184, 20.661], [6.495, 8.31, 12.834], [3.637, 1.774, 22.683], [7.202, 7.369, 15.281], [5.77, 2.343, 17.431], [6.495, 0.212, 14.848], [8.889, 2.925, 22.248], [0.135, 0.34, 21.15], [5.391, 4.176, 20.664], [0.139, 1.774, 22.677], [8.842, 10.326, 16.882], [0.088, 0.128, 19.025], [8.704, 2.392, 17.197], [8.884, 8.169, 22.243], [8.81, 9.227, 18.61], [3.63, 9.458, 22.618], [7.134, 7.016, 22.671], [4.799, 6.192, 14.02], [0.168, 1.974, 15.388], [3.678, 5.389, 19.035], [7.25, 8.01, 18.375], [7.135, 5.585, 21.144], [7.198, 1.087, 16.634], [7.092, 0.08, 18.955], [4.217, 8.863, 14.07], [5.456, 9.112, 18.599], [2.227, 5.217, 16.781], [1.832, 9.214, 18.451], [3.632, 7.018, 22.67], [3.635, 4.214, 22.616], [1.858, 4.244, 18.553], [-0.063, 1.256, 17.279], [0.13, 9.46, 22.615], [3.633, 5.587, 21.144], [5.836, 8.823, 15.194], [6.96, 5.159, 18.826], [7.139, 1.772, 22.685], [3.636, 0.34, 21.156], [0.137, 4.215, 22.612], [3.597, 6.717, 17.409], [5.389, 9.427, 20.666], [1.886, 6.707, 20.846], [5.389, 2.922, 22.251], [1.888, 1.454, 20.862], [1.858, 0.265, 17.018], [5.385, 6.701, 20.854], [-0.005, 8.217, 18.299], [1.882, 9.43, 20.66], [8.887, 4.179, 20.661], [1.888, 2.926, 22.246], [5.388, 1.451, 20.869], [3.831, 1.258, 17.313], [9.085, 5.124, 16.493], [8.886, 1.455, 20.864], [7.136, 0.337, 21.157], [0.321, 5.475, 18.975], [7.711, 2.389, 15.004], [5.354, 10.298, 16.928], [1.884, 8.171, 22.24], [3.621, 8.07, 18.914], [5.299, 4.07, 18.463], [0.134, 5.589, 21.139], [7.14, 4.213, 22.619], [8.879, 9.43, 20.664], [9.355, 3.624, 15.304], [4.593, 7.475, 12.579], [0.135, 7.019, 22.666], [6.915, 6.253, 13.676], [3.456, 2.914, 18.308], [5.084, 5.19, 16.827], [5.19, 7.822, 16.891], [6.89, 6.44, 17.062], [0.554, 2.849, 18.21], [2.138, 7.97, 16.844], [0.301, 6.58, 16.805], [3.494, 1.689, 15.36], [4.936, 1.256, 14.178], [1.734, 0.567, 14.561], [3.811, 4.398, 14.99], [2.093, 8.892, 11.613], [9.007, 4.144, 18.512], [5.406, 3.178, 14.015], [8.641, 7.857, 11.403]]}, "run_times": ["melt and quench of 2 cells with the learned potential PET-MAD, 64 runs (160 atoms): 2,110 to 10,808 s each on 4 vCPUs (AMD EPYC, Intel Xeon).", "r²SCAN relaxation, 128 runs (160 atoms): 82 to 822 s each on 16 vCPUs (AMD EPYC, Intel Xeon).", "HSE06 single point, 4 runs (160 atoms): 378 to 899 s each on 16 vCPUs (AMD EPYC, Intel Xeon)."]}